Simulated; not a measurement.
{"formula": "Al2GeSe", "space_group": "I-42d", "property": "Pockels effect", "method": {"name": "r²SCAN perturbation theory for χ⁽²⁾, the Raman tensors, the Born charges and the vibrations at Γ, in a clamped cell at 0 K and at low optical frequency", "program": "The DFT code, with our own scripts for combining those by Veithen, Gonze and Ghosez's formula", "known_error": "In our tests on ten bulk crystals with gaps over 1.5 eV in r²SCAN, a main entry was typically 16% from the measured one and 0.6 to 1.3 times it, but three or four times off against films of AlN and GaN, and other entries were rougher."}, "notes": ["r is in Voigt's notation, with x, y and z along a, b and c. Symmetry gives the entries that aren't listed, and all change sign in the inverted crystal.", "Each largest value is over all polarisations of the light and directions of the field. The field's sense, which isn't given, is the one that makes r positive, and its parts' signs follow that.", "A field E changes the refractive index n by −n³rE/2.", "The remaining notes are on the crystal's structure and ground state.", "The gap in r²SCAN is typically 20 to 30% too narrow, by our tests."], "caution": "Some of these results are doubtful; see the notes after them.", "structure": {"cell": {"a": 5.723, "c": 11.576}, "sites": [["Al", "8d", 0.2316, 0.25, 0.125], ["Ge", "4a", 0, 0, 0], ["Se", "4b", 0, 0, 0.5]], "relaxed_in": "r²SCAN", "starting_structure": "a calculated one from the Alexandria database"}, "values": {"largest_r_pm_per_V": 2.48, "largest_n3r_pm_per_V": 69.3, "largest_n3r_over_the_permittivity_along_the_field_pm_per_V": 5.67, "of_the_largest_r": {"light_polarised": "at θ = 60° from z and φ = 45° from x", "field": "at θ = 45° from z and φ = 45° from x", "electrons_part_pm_per_V": 2.63, "ions_part_pm_per_V": -0.15, "clamped_permittivity_along_the_field": 12.2, "vibrations_that_give_most": [{"frequency_cm-1": 380, "part_pm_per_V": -0.14, "kinetic_energy": "75% on Al and 25% on Ge"}, {"frequency_cm-1": 395, "part_pm_per_V": -0.14, "kinetic_energy": "76% on Al and 24% on Ge"}, {"frequency_cm-1": 128, "part_pm_per_V": 0.07, "kinetic_energy": "41% on Ge, 39% on Se and 20% on Al"}]}, "r_pm_per_V": {"r63": 2.35, "r41": 2.02}, "electrons_parts_pm_per_V": {"r63": 2.35, "r41": 2.26}, "ions_parts_pm_per_V": {"r63": 0.0, "r41": -0.24}, "refractive_indices_for_light_polarised": {"across c": 3.02, "along c": 3.075}}, "ground_state": {"method": "r²SCAN", "program": "dft", "energy_above_hull_meV_per_atom": 13, "magnetic_order": "none"}, "notes_on_the_results": {"notes": ["The electrons' response keeps r²SCAN's own gap, which is about 1.6 eV on its k-mesh, though a mesh can miss the band edges. The cell is clamped, as above its acoustic resonances, so the part that a piezoelectric strain adds is left out.", "The product n³r is largest for about the same light and field as r.", "The ratio of n³r to the clamped permittivity along the field is largest for about the same light and field as r.", "The k-points, the basis and the real-space grids leave an error of up to about 10% of the largest entry of χ⁽²⁾ or of the Raman tensors. That is the program's own bound, whose part from the k-points was 2 to 25 times the true error in our tests."]}, "run_times": {"this_property": ["r²SCAN DFPT Raman tensors and χ⁽²⁾ with their ground state, 2 runs (8 atoms): 5.0 min (4×4×4 k-mesh, 6×6×6 k-mesh for the field's response in a reduced basis) and 11 min (6×6×6 k-mesh, 8×8×8 k-mesh for the field's response in a reduced basis) on 16 vCPUs (AMD EPYC).", "r²SCAN DFPT Γ-point phonons, permittivity and Born charges with their ground state (8 atoms, 75 k-points, 672-point k-mesh for the field's response in a reduced basis): 2.0 min on 16 vCPUs (AMD EPYC).", "Together these used 4.7 vCPU-hours."]}}